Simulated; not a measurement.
{"formula": "CaRu2PN", "space_group": "Cmcm", "property": "orbital make-up of the electronic states", "method": {"name": "r²SCAN, with Löwdin's projections of the states", "program": "our DFT code", "known_error": "In our tests on 61 crystals, our DFT code and VASP agreed within 0.05 eV on a centre and 1 point on a share nine times in ten, but another choice of orbitals often changes a share by 10 to 60% of itself, and typically moves a centre by 0.1 eV, or by 0.3 for an early metal's d and 0.7 for a metal's p."}, "notes": ["Our DFT code projects the states on free atoms' orbitals, made orthogonal by Löwdin's method, and our own script averages over energy, so counts and shares are approximate.", "A shell's centre is the mean energy of the middle 80% of its filled states, over all its element's atoms, and its marks are the means around their 10% and 90% points. Its count includes its share of the bonds, so a formally empty shell has one too.", "What a shell has below the lowest energy that is counted, as in the 2s bands of N, O and F, is left out, so its count can be short.", "Energies are from the Fermi level, and states are counted down to −12 eV. A shell may have gaps between its marks, so its centre is a mean and needn't be a level. Weight in a distant band can pull a mark far out, and the centre too.", "Densities of states are of both spins, and are converged to about 5%, except beside narrow peaks and in dips. Those at the Fermi level are averaged over about 0.1 eV, so beside a steep edge they take in its tail.", "The rest of the states lies in shells that aren't named, such as most elements' outer s, or in no orbital, as between the atoms. Most metals' empty p shells aren't projected on, so their neighbours' counts and shares take in part of that weight.", "The empty d shell of Ca is projected on for the shares, and not for the counts.", "The d shell of Ca is wide enough to take in part of the neighbours' states, so its weight at the Fermi level can be too high."], "values": {"filled_shells": {"Ru 4d": {"electrons_per_atom": 7.1, "centre_eV": -3.22, "lower_mark_eV": -6.4, "upper_mark_eV": -0.8}, "P 3p": {"electrons_per_atom": 3.6, "centre_eV": -5.18, "lower_mark_eV": -6.7, "upper_mark_eV": -2.1}, "N 2p": {"electrons_per_atom": 4.1, "centre_eV": -5.42, "lower_mark_eV": -6.9, "upper_mark_eV": -2.2}}, "states_at_the_fermi_level_per_eV_per_atom": 0.34, "mean_states_per_eV_per_atom_in_ranges_from_the_fermi_level": {"−1.5 to 0 eV": 0.62, "−0.3 to 0 eV": 0.44, "0 to 0.3 eV": 0.33, "0 to 1.5 eV": 0.52}, "shares_at_the_fermi_level_percent": {"Ru 4d": 66, "N 2p": 10, "Ca 3d": 9, "P 3p": 6, "the rest": 9}, "states_at_the_fermi_level_per_eV_per_atom_of_its_element": {"Ca 3d": 0.16, "Ru 4d": 0.57, "P 3p": 0.1, "N 2p": 0.17}}, "structure": {"cell": {"a": 3.67, "b": 11.168, "c": 6.97}, "sites": [["Ca", "4c", 0, 0.46, 0.25], ["Ru", "8f", 0, 0.1639, 0.0513], ["P", "4c", 0, 0.7308, 0.25], ["N", "4a", 0, 0, 0]], "relaxed_in": "r²SCAN", "starting_structure": "a calculated one from the Alexandria database"}, "ground_state": {"method": "r²SCAN", "program": "our DFT code", "energy_above_hull_meV_per_atom": 107, "magnetic_order": "none"}, "notes_on_the_results": {"notes": ["Within 1.5 eV of the Fermi level the density of states, per eV and atom and averaged over about 0.1 eV, is highest (0.97) at −1.05 eV. It stays above half of that from −1.48 to −0.23 eV. Within 1.5 eV of the Fermi level it is lowest (0.33) at +0.10 eV."]}, "run_times": {"this_property": ["Our DFT code, r²SCAN single point with density of states, 2 runs (10 atoms, 500 k-points, 3,610-point k-mesh for the density of states): 24 to 45 s each on 16 vCPUs.", "Of these, the runs added for the analysis of the shells (methods run: r²SCAN) used 6.4 vCPU-minutes.", "Of these, the runs added for the analysis of the Fermi level (methods run: r²SCAN) used 12 vCPU-minutes.", "A calculation may also rest on runs that weren't added for it."]}}